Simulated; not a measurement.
{"formula": "C24H24MnN6O8S2", "space_group": "P-1", "property": "Bader charges", "method": {"name": "r²SCAN+rVV10, with Bader's analysis of the density", "program": "our DFT code", "known_error": "In our tests on over 100 crystals, our DFT code's and VASP's mean charges of an element differed by 0.01 e in the median, and by about 0.3 e at most, in perchlorates, where our DFT code's match a calculation with all the electrons."}, "notes": ["Sites are numbered by element in the order of the structure's list, and are given only where an element's atoms differ by 0.05 e or more.", "A Bader charge is not an oxidation state: in a salt it's usually smaller, and in an alloy it also counts how the atoms share the space.", "Our own script averages the atoms' charges, and gives any maximum of the density on a bond between two like atoms of a non-metal or metalloid to those atoms.", "The remaining notes are on the crystal's structure and ground state.", "Without a U, the gap in r²SCAN+rVV10 of a compound with moments on an open d shell can be several times too narrow.", "r²SCAN+rVV10 can choose the wrong magnetic order, or give one to a crystal that really has none."], "caution": "The crystal's structure or ground state is in some doubt; see the notes after the results.", "values": {"mean_charges_e": {"N": -0.76, "H": 0.24, "Mn": 1.58, "C": 0.06, "O": -1.38, "S": 3.36}, "charges_of_unlike_sites_e": {"N1": -0.52, "N2": -1.24, "N3": -0.53, "H1": 0.07, "H2": 0.46, "H3": 0.1, "H4": 0.1, "H5": 0.64, "H6": 0.09, "H7": 0.09, "H8": 0.43, "H9": 0.64, "H10": 0.1, "H11": 0.1, "H12": 0.09, "C1": -0.21, "C2": 0.38, "C3": -0.02, "C4": -0.01, "C5": -0.01, "C6": -0.01, "C7": -0.01, "C8": -0.03, "C9": 0.35, "C10": -0.03, "C11": -0.03, "C12": 0.39, "O1": -1.41, "O2": -1.42, "O3": -1.28, "O4": -1.41}, "mean_basin_volumes_Å3": {"N": 13.8, "H": 4.6, "Mn": 10.2, "C": 10.2, "O": 16.6, "S": 5.1}}, "structure": {"cell": {"a": 5.87, "b": 6.904, "c": 15.277, "alpha": 101.48, "beta": 99.14, "gamma": 96.32}, "sites": [["N", "2i", 0.1743, 0.7611, 0.5299], ["N", "2i", 0.2584, 0.2642, 0.0892], ["N", "2i", 0.3868, 0.7423, 0.5492], ["H", "2i", 0.0554, 0.3675, 0.2326], ["H", "2i", 0.1772, 0.3869, 0.0866], ["H", "2i", 0.1801, 0.8621, 0.694], ["H", "2i", 0.2557, 0.3242, 0.5499], ["H", "2i", 0.2151, 0.6729, 0.9675], ["H", "2i", 0.2173, 0.3561, 0.3918], ["H", "2i", 0.2766, 0.8561, 0.2475], ["H", "2i", 0.3912, 0.2704, 0.0539], ["H", "2i", 0.371, 0.7964, 0.0566], ["H", "2i", 0.411, 0.3481, 0.7141], ["H", "2i", 0.3458, 0.8593, 0.8532], ["H", "2i", 0.4317, 0.8686, 0.4103], ["Mn", "1a", 0, 0, 0], ["C", "2i", 0.0754, 0.2504, 0.7422], ["C", "2i", 0.0985, 0.765, 0.4384], ["C", "2i", 0.1406, 0.2882, 0.5952], ["C", "2i", 0.1619, 0.8134, 0.2918], ["C", "2i", 0.2275, 0.2998, 0.6863], ["C", "2i", 0.2228, 0.3181, 0.2491], ["C", "2i", 0.2486, 0.8202, 0.382], ["C", "2i", 0.3137, 0.3131, 0.3378], ["C", "2i", 0.3481, 0.2599, 0.1803], ["C", "2i", 0.3463, 0.8112, 0.7106], ["C", "2i", 0.4387, 0.8089, 0.7991], ["C", "2i", 0.468, 0.747, 0.6409], ["O", "2i", 0.08, 0.4442, 0.9068], ["O", "2i", 0.089, 0.0882, 0.8815], ["O", "2i", 0.277, 0.8115, 1], ["O", "2i", 0.4337, 0.3137, 0.8736], ["S", "2i", 0.1797, 0.2768, 0.859]], "relaxed_in": "r²SCAN+rVV10", "starting_structure": "a measured one from the Crystallography Open Database"}, "ground_state": {"method": "r²SCAN+rVV10", "program": "our DFT code", "energy_above_hull_meV_per_atom": 235, "magnetic_order": "ferromagnetic", "kind_of_order_is_decided_in_this_method": false}, "notes_on_the_results": {"notes": ["The remaining notes are on the crystal's structure and ground state.", "Its volume ends 5% smaller than in the measured structure from which it began. The calculation leaves out thermal and zero-point expansion.", "The magnetic order is undecided, since the lowest states are too close to rank with confidence.", "The gap depends on the order: in r²SCAN+rVV10 and on the same k-points, another state, with opposed spins and no net moment, has a gap that is 0.10 eV wider."]}, "run_times": {"this_property": ["Our DFT code, r²SCAN+rVV10 single point with Bader charges (65 atoms, 84 k-points, spin-polarised): 2.5 min on 16 vCPUs (AMD EPYC)."]}}